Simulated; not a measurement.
{"formula": "V2Ru3Ir3", "space_group": "Pm", "property": "relaxed structure and formation energy", "method": {"name": "r²SCAN", "program": "dft", "known_error": "On alloys and other crystals with few anions or none in our tests, it missed measured formation enthalpies by 0.05 eV per atom and volumes by 1.5% on average. Its competing phases and elements may have used any of our builds. Put on one zero, their energies agreed within 0.13 meV per atom in nine of ten, but about one magnetic run in fifty ended in another state."}, "notes": ["A learned potential took the relaxation's first steps, and DFT finished it. No distortion of lower symmetry was looked for, except any that an order of spins or orbitals brings, so the crystal may be unstable against one.", "The values with spin–orbit coupling rest on a further run, with no atom moved. All the others leave it out.", "The hull is built from a list of measured and predicted phases of these elements, in the same method. Most of those were relaxed by a learned potential and then loosely by DFT, which in a few left the potential's cell as it was.", "In our tests the cohesive energies of 22 transition metals missed by 0.4 eV per atom on average, and a compound carries its elements' errors in proportion.", "The states at the Fermi level are averaged over about 0.1 eV.", "A label such as V1 counts that element's sites, in the structure's order.", "The formation energy is relative to bcc V, hcp Ru and fcc Ir.", "Our list of phases has no other structure of this formula, so none was compared."], "values": {"formation_energy_eV_per_atom": -0.373, "energy_above_hull_meV_per_atom": 3, "cohesive_energy_eV_per_atom": 6.57, "band_gap_eV": 0.0, "states_at_fermi_level_per_eV_per_atom": 0.89, "unenhanced_sommerfeld_coefficient_mJ_per_K2_per_mol_of_atoms": 2.1, "density_g_per_cm3": 14.99, "volume_Å3_per_atom": 13.6, "magnetic_order": "none", "formation_energy_with_spin_orbit_eV_per_atom": -0.376, "band_gap_with_spin_orbit_eV": 0.0, "states_at_fermi_level_with_spin_orbit_per_eV_per_atom": 0.94, "dimensions_of_bonding": 3, "is_polar": true, "nearest_neighbours_Å": {"V–Ru": 2.63, "V–Ir": 2.64}, "neighbours": {"V1": "6 Ru at 2.63 to 2.76 Å and 6 Ir at 2.64 to 2.73 Å [anticuboctahedron]", "V2": "6 Ru (4 at 2.63, 1 at 2.67 and 1 at 2.74 Å) and 6 Ir at 2.66 to 2.75 Å [anticuboctahedron]", "Ru1 and Ru3": "4 V at 2.63 to 2.74 Å, 2 Ru at 2.64 to 2.78 Å and 6 Ir at 2.64 to 2.77 Å [anticuboctahedron]", "Ru2": "4 V (2 at 2.63, 1 at 2.66 and 1 at 2.76 Å), 4 Ru (3 at 2.64 and 1 at 2.78 Å) and 4 Ir (2 at 2.68, 1 at 2.69 and 1 at 2.72 Å) [anticuboctahedron]", "Ir1 and Ir2": "4 V at 2.66 to 2.73 Å, 6 Ru at 2.67 to 2.74 Å and 2 Ir at 2.68 to 2.71 Å [anticuboctahedron]", "Ir3": "4 V (2 at 2.64, 1 at 2.67 and 1 at 2.75 Å), 4 Ru (2 at 2.64, 1 at 2.65 and 1 at 2.77 Å) and 4 Ir (2 at 2.68, 1 at 2.70 and 1 at 2.71 Å) [anticuboctahedron]"}, "shortest_distances_of_other_pairs_Å": {"V–V": 3.75}, "lowest_mixture_of_other_formulas": [{"formula": "VRuIr2", "space_group": "Amm2", "share_of_atoms": 0.75, "formation_energy_eV_per_atom": -0.437, "structure_is_from": "OQMD"}, {"formula": "V3Ru5", "space_group": "Pbam", "share_of_atoms": 0.167, "formation_energy_eV_per_atom": -0.29, "structure_is_by_analogy": true}, {"formula": "Ru", "share_of_atoms": 0.083}], "energy_above_that_mixture_meV_per_atom": 3}, "structure": {"cell": {"a": 5.411, "b": 4.281, "c": 5.421, "beta": 119.95}, "sites": [["V", "1a", 0, 0, 0], ["V", "1b", 0.3428, 0.5, 0.6733], ["Ru", "1a", 0.5053, 0, 0.9978], ["Ru", "1a", 0.5075, 0, 0.5124], ["Ru", "1b", 0.8366, 0.5, 0.6754], ["Ir", "1a", 0.0069, 0, 0.5066], ["Ir", "1b", 0.3358, 0.5, 0.1678], ["Ir", "1b", 0.8359, 0.5, 0.1646]], "relaxed_in": "r²SCAN", "before_relaxation": {"source": "a calculated one from the Open Quantum Materials Database", "space_group": "Pm", "cell": {"a": 5.436, "b": 4.305, "c": 5.437, "beta": 119.96}, "sites": [["V", "1a", 0, 0, 0], ["V", "1b", 0.3404, 0.5, 0.6721], ["Ru", "1a", 0.5036, 0, 0.9967], ["Ru", "1a", 0.5064, 0, 0.5119], ["Ru", "1b", 0.8349, 0.5, 0.6743], ["Ir", "1a", 0.0058, 0, 0.506], ["Ir", "1b", 0.3339, 0.5, 0.1666], ["Ir", "1b", 0.8337, 0.5, 0.1631]]}}, "notes_on_the_results": {"notes": ["The relaxed crystal is itself among the listed phases, one from OQMD.", "No lower state came from starting with parallel or opposed spins."]}, "run_times": {"relaxation_and_ground_state": ["The learned potential PET-OMat, first guess at the structure, which DFT may not use (8 atoms): 12 s on 4 vCPUs (AMD EPYC).", "r²SCAN single point, 16 runs (8 atoms): from 14 s (336 k-points, light settings) to 45 s (300 k-points, spin-polarised, light settings) on 4 vCPUs (AMD EPYC), summing to 8.3 min.", "r²SCAN single point, 5 runs: from 20 s (8 atoms, 900 k-points) to 24 s (16 atoms, 168 k-points, spin-polarised, light settings) on 16 vCPUs (AMD EPYC), summing to 1.9 min.", "r²SCAN relaxation (8 atoms, 392 k-points, 6 steps): 16 s on 16 vCPUs (AMD EPYC).", "r²SCAN single point with band energies (8 atoms, 432 k-points, bands at 542 k-points): 25 s on 16 vCPUs (AMD EPYC).", "r²SCAN single point with density of states (8 atoms, 189 k-points, 1,512-point k-mesh for the density of states): 16 s on 16 vCPUs (AMD EPYC).", "r²SCAN+SOC single point with density of states (8 atoms, 189 k-points, 1,512-point k-mesh for the density of states): 42 s on 16 vCPUs (AMD EPYC).", "Together these used 90 vCPU-minutes."]}}